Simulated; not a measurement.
{"formula": "Ti3SbS8", "space_group": "R-3m", "property": "Bader charges", "method": {"name": "r²SCAN+rVV10, with Bader's analysis of the density", "program": "our DFT code", "known_error": "In our tests on over 100 crystals, our DFT code's and VASP's mean charges of an element differed by 0.01 e in the median, and by about 0.3 e at most, in perchlorates, where our DFT code's match a calculation with all the electrons."}, "notes": ["Sites are numbered by element in the order of the structure's list, and are given only where an element's atoms differ by 0.05 e or more.", "A Bader charge is not an oxidation state: in a salt it's usually smaller, and in an alloy it also counts how the atoms share the space.", "Our own script averages the atoms' charges, and gives any maximum of the density on a bond between two like atoms of a non-metal or metalloid to those atoms.", "Electrons between the atoms, as in an electride, count as an atom's unless the density has a maximum there.", "The values leave out spin–orbit coupling."], "values": {"mean_charges_e": {"Ti": 1.87, "Sb": 1.61, "S": -0.9}, "charges_of_unlike_sites_e": {"S1": -0.96, "S2": -0.88}, "mean_basin_volumes_Å3": {"Ti": 8.9, "Sb": 15.3, "S": 26.3}}, "structure": {"cell": {"a": 7.038, "c": 17.66}, "sites": [["Ti", "9d", 0.5, 0, 0.5], ["Sb", "3b", 0, 0, 0.5], ["S", "6c", 0, 0, 0.2446], ["S", "18h", 0.1599, 0.8401, 0.087]], "relaxed_in": "r²SCAN+rVV10", "starting_structure": "a calculated one from the Alexandria database"}, "ground_state": {"method": "r²SCAN+rVV10", "program": "our DFT code", "energy_above_hull_meV_per_atom": 51, "magnetic_order": "none"}, "notes_on_the_results": {"notes": ["The remaining notes are on the crystal's structure and ground state.", "The crystal's relaxation began in space group C2/m with 12 atoms in the primitive cell, and ended within 0.03 Å of the higher symmetry of space group R-3m."]}, "run_times": {"this_property": ["Our DFT code, r²SCAN+rVV10 single point with Bader charges (12 atoms, 7×7×7 k-mesh): 19 s on 16 vCPUs (AMD EPYC)."]}}